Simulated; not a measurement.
{"formula": "C14H20N6O8S2Zn", "space_group": "P-1", "property": "orbital make-up of the electronic states", "method": {"name": "r²SCAN+rVV10, with Löwdin's projections of the states", "program": "our DFT code", "known_error": "In our tests on 61 crystals, our DFT code and VASP agreed within 0.05 eV on a centre and 1 point on a share nine times in ten, but another choice of orbitals often changes a share by 10 to 60% of itself, and typically moves a centre by 0.1 eV, or by 0.3 for an early metal's d and 0.7 for a metal's p."}, "notes": ["Our DFT code projects the states on free atoms' orbitals, made orthogonal by Löwdin's method, and our own script averages over energy, so counts and shares are approximate.", "A shell's centre is the mean energy of the middle 80% of its filled states, over all its element's atoms, and its marks are the means around their 10% and 90% points. Its count includes its share of the bonds, so a formally empty shell has one too.", "In our tests against measurement (in arXiv:1505.05245 and arXiv:2007.11150), r²SCAN put the d states of Zn and Cd 1.6 to 3.2 eV too high.", "Energies are from the valence-band top, and states are counted down to −12 eV, or −17 for Zn 3d. A shell may have gaps between its marks, so its centre is a mean and needn't be a level. Weight in a distant band can pull a mark far out, and the centre too.", "The shares of the highest filled and the lowest empty state are means over any states that are degenerate with them. Those within 0.3 eV can differ, since a flatter band nearby can outweigh that state.", "The rest of the states lies in shells that aren't named, such as most elements' outer s, or in no orbital, as between the atoms. Most metals' empty p shells aren't projected on, so their neighbours' counts and shares take in part of that weight.", "The remaining notes are on the crystal's structure and ground state.", "In a crystal of molecules, the gap in r²SCAN+rVV10 was typically 35 to 45% narrower than by G₀W₀ in our tests."], "caution": "Some of these results are doubtful; see the notes after them.", "structure": {"cell": {"a": 6.86, "b": 7.83, "c": 9.516, "alpha": 92.02, "beta": 90.33, "gamma": 104.99}, "sites": [["Zn", "1a", 0, 0, 0], ["C", "2i", 0.0849, 0.3423, 0.8532], ["C", "2i", 0.109, 0.1116, 0.7035], ["C", "2i", 0.1429, 0.4644, 0.7503], ["C", "2i", 0.169, 0.2236, 0.594], ["C", "2i", 0.1872, 0.4046, 0.6175], ["C", "2i", 0.251, 0.5274, 0.5071], ["C", "2i", 0.3363, 0.6159, 0.2983], ["O", "2i", 0.1926, 0.1826, 0.1417], ["O", "2i", 0.2376, 0.8798, 0.9459], ["O", "2i", 0.2776, 0.4656, 0.3761], ["O", "2i", 0.5032, 0.9239, 0.7328], ["N", "2i", 0.0679, 0.1693, 0.8315], ["N", "2i", 0.2889, 0.6992, 0.5138], ["N", "2i", 0.3422, 0.7564, 0.3815], ["H", "2i", 0.0515, 0.3837, 0.9579], ["H", "2i", 0.0923, 0.9704, 0.6903], ["H", "2i", 0.1526, 0.6029, 0.7739], ["H", "2i", 0.2028, 0.1718, 0.4925], ["H", "2i", 0.251, 0.3079, 0.1241], ["H", "2i", 0.2953, 0.8153, 0.0142], ["H", "2i", 0.3029, 0.1431, 0.186], ["H", "2i", 0.34, 0.9157, 0.8729], ["H", "2i", 0.4235, 0.8449, 0.6589], ["H", "2i", 0.4398, 0.9617, 0.3128], ["S", "2i", 0.3919, 0.6001, 0.1278]], "relaxed_in": "r²SCAN+rVV10", "starting_structure": "a measured one from the Crystallography Open Database"}, "values": {"filled_shells": {"Zn 3d": {"electrons_per_atom": 10.0, "centre_eV": -4.68, "lower_mark_eV": -6.2, "upper_mark_eV": -2.6}, "C 2p": {"electrons_per_atom": 2.5, "centre_eV": -5.7, "lower_mark_eV": -10.1, "upper_mark_eV": -2.0}, "O 2p": {"electrons_per_atom": 4.8, "centre_eV": -5.12, "lower_mark_eV": -8.6, "upper_mark_eV": -2.2}, "N 2p": {"electrons_per_atom": 3.4, "centre_eV": -4.82, "lower_mark_eV": -10.1, "upper_mark_eV": -1.6}, "H 1s": {"electrons_per_atom": 0.5, "centre_eV": -7.09, "lower_mark_eV": -9.7, "upper_mark_eV": -4.1}, "S 3p": {"electrons_per_atom": 4.4, "centre_eV": -1.6, "lower_mark_eV": -5.2, "upper_mark_eV": -0.1}}, "shares_within_0.3_eV_of_the_valence_band_top_percent": {"S 3p": 56, "N 2p": 23, "C 2p": 16, "O 2p": 3, "the rest": 1}, "shares_within_0.3_eV_of_the_conduction_band_bottom_percent": {"C 2p": 56, "N 2p": 33, "O 2p": 5, "S 3p": 2, "the rest": 3}, "shares_of_the_highest_filled_state_percent": {"S 3p": 60, "C 2p": 18, "N 2p": 17, "O 2p": 3, "the rest": 1}, "shares_of_the_lowest_empty_state_percent": {"C 2p": 57, "N 2p": 30, "O 2p": 7, "S 3p": 1, "H 1s": 1, "the rest": 4}}, "ground_state": {"method": "r²SCAN+rVV10", "program": "our DFT code", "energy_above_hull_meV_per_atom": 219, "magnetic_order": "none"}, "notes_on_the_results": {"notes": ["What a shell has below the lowest energy that is counted, as in the 2s bands of N, O and F, is left out, so its count can be short. That limit may run through a band here, so the marks and centres of C 2p and N 2p may depend on it.", "The remaining notes are on the crystal's structure and ground state.", "Its volume ends 6% smaller than in the measured structure from which it began. The calculation leaves out thermal and zero-point expansion."]}, "run_times": {"this_property": ["Our DFT code, r²SCAN+rVV10 single point with density of states (51 atoms, 48 k-points, 432-point k-mesh for the density of states): 2.3 min on 16 vCPUs (AMD EPYC)."]}}